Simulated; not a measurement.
{"formula": "Cu2Zn5", "space_group": "C2/c", "property": "plasma frequency and Fermi velocity", "method": {"name": "r²SCAN", "program": "The DFT code and BoltzTraP2 26.3.1", "known_error": "In our tests on 28 metals, its plasma frequencies missed the measured ones by 13% in the median and were mostly too high, most of all in the magnets Fe and FeSn, at 1.7 and 2.6 times the measured."}, "notes": ["BoltzTraP2 interpolated the bands from 14525 irreducible k-points. The sums over the Fermi surface are at 300 K, without spin–orbit coupling. The plasma frequency is Drude's, unscreened. All electrons are taken to have one mean free path λ, which isn't calculated. Correlations that make electrons heavier are left out."], "caution": "The crystal's structure or ground state is in some doubt; see the notes after the results.", "values": {"plasma_frequency_eV": 8.34, "rms_fermi_velocity_1e5_m_per_s": 12.5, "resistivity_times_mean_free_path_1e-16_ohm_m2": 9.23, "lowest_plasma_frequency_eV": 7.89, "highest_plasma_frequency_eV": 8.76, "resistivity_times_mean_free_path_along_best_axis_1e-16_ohm_m2": 8.41, "resistivity_times_mean_free_path_along_worst_axis_1e-16_ohm_m2": 9.91}, "structure": {"cell": {"a": 11.707, "b": 4.595, "c": 6.823, "beta": 95.1}, "sites": [["Cu", "8f", 0.0727, 0.1692, 0.1071], ["Zn", "4e", 0, 0.6831, 0.25], ["Zn", "8f", 0.1362, 0.3285, 0.4615], ["Zn", "8f", 0.2149, 0.1602, 0.8236]], "relaxed_in": "r²SCAN", "starting_structure": "a calculated one from the Alexandria database"}, "ground_state": {"method": "r²SCAN", "program": "dft", "energy_above_hull_meV_per_atom": 15, "magnetic_order": "none"}, "notes_on_the_results": {"notes": ["The plasma frequency is 8.76 eV at 24° from [10−1], 8.35 at 6° from [101] and 7.89 along b, with a root mean square of 8.34. On their own k-mesh, these sums have 0.22 states per eV and atom at the Fermi level.", "The resistivity times λ is 8.41 × 10⁻¹⁶ Ω m² at 18° from [10−1], 9.51 at 11° from [101] and 9.91 along b, with a harmonic mean of 9.23.", "The remaining notes are on the crystal's structure and ground state.", "Learned potentials relaxed some other structures of this formula and put them higher, and DFT didn't calculate them, so one may still be lower."]}, "run_times": {"this_property": ["r²SCAN single point with band energies, 28 runs (14 atoms, 288 k-points): from 18 s (bands at 116 k-points) to 70 s (bands at 1,210 k-points) on 16 vCPUs (AMD EPYC), summing to 21 min.", "BoltzTraP2, band interpolation and Boltzmann transport, 4 runs (14 atoms): from 15 s (8 bands, 353 irreducible k-points) to 49 s (7 bands, 2,448 irreducible k-points) on 4 vCPUs (AMD EPYC), summing to 99 s.", "BoltzTraP2, band interpolation and Boltzmann transport, 2 runs (14 atoms): 1.9 min (7 bands, 6,582 irreducible k-points) and 18 min (8 bands, 14,525 irreducible k-points) on 32 vCPUs.", "Together these used 16 vCPU-hours."]}}